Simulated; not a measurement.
{"formula": "YbRu3B2", "space_group": "P6/mmm", "property": "Bader charges", "method": {"name": "r²SCAN, with Bader's analysis of the density", "program": "our DFT code", "known_error": "In our tests on over 100 crystals, our DFT code's and VASP's mean charges of an element differed by 0.01 e in the median, and by about 0.3 e at most, in perchlorates, where our DFT code's match a calculation with all the electrons."}, "notes": ["A Bader charge is not an oxidation state: in a salt it's usually smaller, and in an alloy it also counts how the atoms share the space.", "Our own script averages the atoms' charges, and gives any maximum of the density on a bond between two like atoms of a non-metal or metalloid to those atoms.", "Electrons between the atoms, as in an electride, count as an atom's unless the density has a maximum there.", "The values leave out spin–orbit coupling.", "The remaining notes are on the crystal's structure and ground state.", "r²SCAN binds trivalent Yb too weakly, by about 0.6 eV for each Yb atom beyond its usual error, and divalent YbCl₂ by 0.4, in our tests against measurement. It also puts Yb's filled 4f levels too high, which narrows the gap of a compound of divalent Yb or closes it.", "r²SCAN can give a metal moments that are too large, or that the real one lacks, and can choose the wrong order."], "caution": "The crystal's structure or ground state is in some doubt; see the notes after the results.", "structure": {"cell": {"a": 5.487, "c": 2.98}, "sites": [["Yb", "1a", 0, 0, 0], ["Ru", "3g", 0.5, 0, 0.5], ["B", "2c", "1/3", "2/3", 0]], "relaxed_in": "r²SCAN", "starting_structure": "a measured one from the Crystallography Open Database"}, "values": {"mean_charges_e": {"Yb": 1.45, "Ru": -0.29, "B": -0.29}, "mean_basin_volumes_Å3": {"Yb": 14.2, "Ru": 15.9, "B": 7.9}}, "ground_state": {"method": "r²SCAN", "program": "our DFT code", "energy_above_hull_meV_per_atom": 0, "magnetic_order": "ferromagnetic", "kind_of_order_is_decided_in_this_method": false}, "notes_on_the_results": {"notes": ["The remaining notes are on the crystal's structure and ground state.", "The magnetic order is undecided, since the lowest states are too close to rank with confidence.", "Spin–orbit coupling takes the ground state's density of states at the Fermi level from 0.98 to 1.40 per eV per atom. So large a change may come from a sharp peak, and is then unreliable."]}, "run_times": {"this_property": ["Our DFT code, r²SCAN single point with Bader charges (6 atoms, 2,000 k-points, spin-polarised): 6.3 min on 4 vCPUs (AMD EPYC)."]}}